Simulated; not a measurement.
{"film": "amorphous In–Ga–Zn oxide (In:Ga:Zn = 10:1:1)", "defect": "one added H", "method": "Plane-wave PAW DFT in VASP 6.6.1, with the potentials In_d, Ga_d_GW, Zn, O and H, at 450 eV, in a periodic amorphous cell of about 72 metal atoms, made self-consistent at the one k-point (¼, ¼, ¼). Each run begins with a rough one in PBEsol, which in a charged cell gives a BRMIX warning, as it starts from neutral atoms. Every run is a single point at a structure that r²SCAN relaxed in our DFT code, in a cell that a learned potential had quenched. A defect's structure is a minimum from a search about one site. It needn't be the lowest there, nor its charge the stable one. The cell has one defect for about 100 O, and a uniform background cancels any charge. Its O are matched to the perfect film's by the least movement, which also names any vacant site, and a distance from the defect is from the nearest of that site and its H. The O K edge is the absorption of X-rays by one O's 1s electron, in the dipole approximation, as the mean of three polarisations. The cell is made self-consistent, without spin, with a whole 1s electron or half of one taken from that O and from the cell, in the meta-GGA r²SCAN or LAK. With that density held, the empty levels are found at four special k-points. A line's energy is its level, plus the cost in total energy of the whole hole in the same functional, plus one constant for each method, which puts crystalline ZnO's highest peak at 537.6 eV, the median of seven published spectra, which span 1.1 eV. Lines are Gaussians, 1 eV wide at half height, and there are no vibrations or excitations of a second electron. Everything is for 528 to 548 eV. The edge is where the cross-section first reaches 0.25 Mb, the mean energy is weighted by it, and a peak is a maximum that stands out by 3% of the highest. An initial-state shift is the depth of r²SCAN's 1s level with no hole, less the mean in the perfect cell. For that, the levels of the half of the atoms that lie furthest from the defect are aligned with the perfect cell's. The O is the hydroxyl's, or at a vacancy the one within 4 Å whose level the vacancy changes most, up or down. It's compared with the O at the same site of the perfect film. A film's spectrum would be the mean over all its O. The initial-state shifts aren't corrected for the charged defect's periodic images or background. In, Ga and Zn count as bonded to O within 2.65, 2.35 and 2.5 Å, and to H within 2.45, 2.2 and 2.25, and H to O within 1.3.", "film's_making": "The film is modelled by 7 cubic, periodic and stoichiometric cells of 177 atoms, with no surface and no hydrogen of their own. A learned potential cooled each from a melt, at 30 K/ps from 1,900 to 700 K, at no pressure. Most compositions were cooled more slowly, but those like this one then tend to crystallise. 1 more of this film's cells was dropped for beginning to crystallise. r²SCAN relaxed the cells to zero pressure, though a cube keeps a shear stress of about 1 GPa, and aged them: it put a vacancy (neutral, and +2) or a proton at each O, or a hydride beside each metal atom, relaxed, undid that and relaxed again, and kept any form that was over 0.04 eV lower with no O–O or metal–metal bond. A wider search can still find lower ones. A sputtered or ALD film isn't made so, and its structure may differ.", "known_errors": "At three sites in r²SCAN with a whole hole, a 3×3×3 mesh in place of the four k-points changed the cross-section by 1% on average, and moved the edge and peaks by at most 0.1 eV, though a faint peak can come or go. No larger cell was tried, and no second code has repeated a spectrum.", "lab_check": "Six measured peaks of crystalline β-Ga₂O₃, In₂O₃ and Mg(OH)₂ were compared with our nearest ones. On the scale that we had fixed beforehand, from the highest peaks of ZnO and MgO, r²SCAN's with a whole hole were 1.0 eV off on average, or 30% of the peaks' spacing, which misses our bar of 15%. That matched different peaks of MgO, so after seeing the spectra we set the scale here on ZnO alone. On it the miss is 0.5 eV (15%) with a whole hole in either functional, which is no fresh test. Half a hole does as well on the oxides, but gives no separate first peak in the hydroxide. The heights weren't checked, and we found no measured spectrum of a film like these or of a defect.", "series": "O K edges: added H atoms in amorphous In–Ga–Zn oxide (In:Ga:Zn = 10:1:1)", "cell": {"name": "cell 5, site 167", "atoms_with_no_defect": "In60 Ga6 Zn6 O105", "side_Å": 13.35, "film's_density_g/cm³": 6.57}, "charge": "+1", "hydrogen_is": "a hydroxyl", "atoms_within_4_Å_of_the_defect_or_described_below,_by_their_numbers_in_this_cell,_xyz_in_Å": "H 177: 0.00 0.00 0.00; O 117: 0.05 -0.43 0.95; O 108: 0.08 0.61 -1.28; In 7: 1.72 -1.54 1.08; In 6: 1.76 1.82 -0.35; In 59: -1.62 -0.68 -1.91; In 9: -0.08 1.02 2.53; O 113: -2.46 -1.29 0.05; O 88: -1.51 2.06 1.18; O 167: 2.89 0.01 -0.28; O 121: 1.47 2.14 1.65; In 47: -1.56 -2.13 1.81; In 42: -3.02 0.57 1.05; Zn 67: 0.26 1.18 -3.13; O 147: -1.93 -0.32 2.76; O 173: 2.29 -2.61 -0.61; O 169: 0.35 -3.07 1.78; O 128: -0.49 -2.53 -2.50; In 32: 2.87 -1.13 -2.10; O 139: 0.73 3.59 -0.97; O 126: -3.24 0.75 -1.99; O 123: 1.12 -0.25 3.76; In 53: -1.12 3.78 -0.04", "about_this_form": ["A wider search in r²SCAN has since found a lower form at this site and charge."], "O": "atom 117", "is": "a hydroxyl's O", "neighbours_(and_how_many_O_each_metal_has)": "In at 2.01 Å (5 O), In at 2.16 Å (6 O), In at 2.49 Å (5 O); H at 1.043 Å", "from_the_defect_Å": 1.04, "in_the_perfect_film": "In at 1.97 Å (5 O), In at 2.10 Å (6 O), In at 2.20 Å (5 O)", "moved_from_there_Å": 0.21, "initial-state_shift_in_r²SCAN_eV": 0.7, "of_which_the_change_from_the_perfect_film_eV": 1.16, "absorption_in_the_perfect_film": {"cross-section_in_Mb_at_every_0.5_eV_from_528_eV": {"r²SCAN, whole hole": "0.00 0.00 0.00 0.03 0.08 0.18 0.34 0.55 0.71 0.77 0.68 0.60 0.59 0.59 0.54 0.48 0.46 0.50 0.60 0.65 0.65 0.70 0.71 0.61 0.55 0.53 0.51 0.47 0.42 0.42 0.44 0.45 0.48 0.54 0.57 0.52 0.43 0.40 0.39 0.36 0.33", "r²SCAN, half a hole": "0.00 0.00 0.02 0.05 0.10 0.20 0.36 0.56 0.81 0.91 0.80 0.70 0.67 0.63 0.58 0.53 0.53 0.63 0.70 0.70 0.76 0.83 0.79 0.72 0.69 0.67 0.61 0.53 0.51 0.52 0.52 0.52 0.56 0.63 0.66 0.60 0.53 0.49 0.45 0.41 0.39", "LAK, whole hole": "0.00 0.00 0.01 0.04 0.10 0.20 0.37 0.56 0.69 0.69 0.60 0.55 0.60 0.62 0.53 0.45 0.45 0.50 0.58 0.61 0.61 0.67 0.68 0.58 0.53 0.51 0.49 0.46 0.42 0.41 0.44 0.46 0.49 0.53 0.56 0.50 0.42 0.40 0.38 0.34 0.31"}, "peaks_in_eV_(and_Mb)": {"r²SCAN, whole hole": "532.4 (0.77), 538.8 (0.72), 545.0 (0.57)", "r²SCAN, half a hole": "532.4 (0.91), 538.5 (0.83), 544.9 (0.67)", "LAK, whole hole": "532.2 (0.70), 534.3 (0.63), 538.8 (0.70), 544.9 (0.56)"}, "edge_eV": {"r²SCAN, whole hole": 530.76, "r²SCAN, half a hole": 530.68, "LAK, whole hole": 530.68}, "mean_energy_eV": {"r²SCAN, whole hole": 538.69, "r²SCAN, half a hole": 538.77, "LAK, whole hole": 538.7}}, "absorption_with_the_defect": {"cross-section_in_Mb_at_every_0.5_eV_from_528_eV": {"r²SCAN, whole hole": "0.00 0.00 0.00 0.00 0.00 0.00 0.01 0.06 0.13 0.25 0.43 0.55 0.58 0.52 0.44 0.43 0.46 0.52 0.60 0.68 0.70 0.79 0.85 0.89 1.03 1.16 1.23 1.15 0.92 0.71 0.60 0.50 0.45 0.44 0.43 0.41 0.39 0.37 0.36 0.36 0.39", "r²SCAN, half a hole": "0.00 0.00 0.00 0.00 0.00 0.01 0.03 0.07 0.15 0.27 0.44 0.62 0.68 0.56 0.47 0.45 0.45 0.49 0.54 0.56 0.65 0.72 0.71 0.77 0.91 0.93 0.95 1.11 1.26 1.27 1.12 0.89 0.76 0.68 0.62 0.56 0.51 0.47 0.45 0.47 0.49", "LAK, whole hole": "0.00 0.00 0.00 0.00 0.00 0.00 0.01 0.06 0.13 0.24 0.40 0.52 0.54 0.48 0.42 0.43 0.49 0.53 0.58 0.66 0.69 0.75 0.83 0.88 1.00 1.14 1.21 1.13 0.89 0.69 0.60 0.52 0.45 0.44 0.43 0.41 0.39 0.37 0.35 0.35 0.39"}, "peaks_in_eV_(and_Mb)": {"r²SCAN, whole hole": "533.9 (0.59), 541.0 (1.23)", "r²SCAN, half a hole": "533.9 (0.68), 542.3 (1.27)", "LAK, whole hole": "533.8 (0.55), 541.0 (1.21)"}, "edge_eV": {"r²SCAN, whole hole": 532.49, "r²SCAN, half a hole": 532.43, "LAK, whole hole": 532.53}, "mean_energy_eV": {"r²SCAN, whole hole": 539.94, "r²SCAN, half a hole": 540.44, "LAK, whole hole": 539.98}}, "change_from_the_perfect_film_eV": {"edge": {"r²SCAN, whole hole": 1.73, "r²SCAN, half a hole": 1.75, "LAK, whole hole": 1.85}, "mean energy": {"r²SCAN, whole hole": 1.24, "r²SCAN, half a hole": 1.67, "LAK, whole hole": 1.28}}, "run_times": ["r²SCAN ground state, with core levels and field gradients, in VASP, 2 runs (177 to 178 atoms): 812 to 831 s each on 16 vCPUs (AMD EPYC).", "r²SCAN single point with a core hole, and its absorption at that density, in VASP, 2 runs (177 to 178 atoms): 1,247 to 2,703 s each on 16 vCPUs (AMD EPYC).", "r²SCAN single point with half a core hole, and its absorption at that density, in VASP, 2 runs (177 to 178 atoms): 2,450 to 2,477 s each on 16 vCPUs (AMD EPYC).", "LAK single point with a core hole, and its absorption at that density, in VASP, 2 runs (177 to 178 atoms): 2,750 to 2,991 s each on 16 vCPUs (AMD EPYC).", "LAK ground state, with core levels and field gradients, in VASP, 2 runs (177 to 178 atoms): 666 to 804 s each on 16 vCPUs (Intel Xeon)."]}